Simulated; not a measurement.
{"formula": "Sc2HfFe", "space_group": "Pnma", "property": "relaxed structure and formation energy", "method": {"name": "r²SCAN", "program": "dft", "known_error": "On magnetic metals in our tests, it missed measured formation enthalpies by 0.08 eV per atom and volumes by 2% on average. Its competing phases and elements may have used any of our builds. Put on one zero, their energies agreed within 0.13 meV per atom in nine of ten, but about one magnetic run in fifty ended in another state."}, "notes": ["A learned potential took the relaxation's first steps, and DFT finished it. No distortion of lower symmetry was looked for, except any that an order of spins or orbitals brings, so the crystal may be unstable against one.", "The values with spin–orbit coupling rest on a further run, with no atom moved and the spins started along c. All the others leave it out.", "The hull is built from a list of measured and predicted phases of these elements, in the same method. Most of those were relaxed by a learned potential and then loosely by DFT, which in a few left the potential's cell as it was.", "In our tests the cohesive energies of 22 transition metals missed by 0.4 eV per atom on average, and a compound carries its elements' errors in proportion.", "The states at the Fermi level are averaged over about 0.1 eV.", "The formation energy is relative to hcp Sc (ferromagnetic in r²SCAN, unlike the real metal; the moments lower that metal by about 40 meV per Sc atom), hcp Hf and ferromagnetic bcc Fe.", "Our list of phases has no other structure of this formula, so none was compared.", "r²SCAN puts the magnetic metals Cr, Fe and Co too low in energy beside many of their compounds, so one that has been made can seem unstable, most of all where that element is among its competing phases. In our tests, the formation energies of CoSb, Co₂P, Zr₂Co, HfCo₂, FeGe, FeSi and Cr₃Si lay about 0.1 to 0.2 eV per atom above measured ones, but those of Pt's alloys with Cr or Fe (CrPt₃, FePt, FePt₃ and Fe₃Pt) lay about as far below.", "r²SCAN can give a metal moments that are too large, or that the real one lacks, and can choose the wrong order."], "values": {"formation_energy_eV_per_atom": 0.065, "energy_above_hull_meV_per_atom": 162, "cohesive_energy_eV_per_atom": 4.71, "band_gap_eV": 0.0, "states_at_fermi_level_per_eV_per_atom": 0.74, "unenhanced_sommerfeld_coefficient_mJ_per_K2_per_mol_of_atoms": 1.74, "density_g_per_cm3": 6.66, "volume_Å3_per_atom": 20.2, "magnetic_order": "antiferromagnetic", "kind_of_order_is_decided_in_this_method": true, "net_moment_μB_per_formula_unit": 0.0, "formation_energy_with_spin_orbit_eV_per_atom": 0.062, "band_gap_with_spin_orbit_eV": 0.0, "states_at_fermi_level_with_spin_orbit_per_eV_per_atom": 0.75, "dimensions_of_bonding": 3, "is_polar": false, "nearest_neighbours_Å": {"Hf–Fe": 2.44, "Sc–Fe": 2.64}, "neighbours": {"Sc": "3 Fe (1 at 2.64, 1 at 2.76 and 1 at 2.90 Å), 4 Hf at 3.17 to 3.32 Å and 6 Sc (3 at 3.22, 1 at 3.30 and 2 at 3.38 Å)", "Hf": "2 Fe at 2.44 and 2.59 Å (132° apart), 8 Sc at 3.17 to 3.32 Å and 2 Hf at 3.63 Å [1 more Fe at 3.60 Å]", "Fe": "2 Hf at 2.44 and 2.59 Å and 6 Sc (2 at 2.64, 2 at 2.76 and 2 at 2.90 Å)"}, "lowest_mixture_of_other_formulas": [{"formula": "Sc", "share_of_atoms": 0.475}, {"formula": "HfFe2", "space_group": "Fd-3m", "share_of_atoms": 0.375, "formation_energy_eV_per_atom": -0.256, "structure_is_from": "the Materials Project"}, {"formula": "ScHf5", "space_group": "P-62m", "share_of_atoms": 0.15, "formation_energy_eV_per_atom": -0.006, "structure_is_from": "the Materials Project"}], "energy_above_that_mixture_meV_per_atom": 162}, "structure": {"cell": {"a": 6.534, "b": 8.432, "c": 5.866}, "sites": [["Sc", "8d", 0.1813, 0.0589, 0.176], ["Hf", "4c", 0.0408, 0.25, 0.6151], ["Fe", "4c", 0.3924, 0.25, 0.4764]], "relaxed_in": "r²SCAN", "before_relaxation": {"source": "a guess, made by putting other elements into a known structure and scaling its cell", "space_group": "Pnma", "cell": {"a": 6.305, "b": 8.712, "c": 5.782}, "sites": [["Sc", "8d", 0.1786, 0.0634, 0.1766], ["Hf", "4c", 0.0339, 0.25, 0.6291], ["Fe", "4c", 0.3899, 0.25, 0.4585]]}}, "run_times": {"relaxation_and_ground_state": ["The learned potential PET-OMat, first guess at the structure, which DFT may not use (16 atoms): 7 s on 4 vCPUs (AMD EPYC).", "r²SCAN single point, 2 runs (16 atoms): 22 s (144 k-points, light settings) and 35 s (36 k-points, spin-polarised) on 4 vCPUs (Intel Xeon).", "r²SCAN single point, 24 runs (spin-polarised): from 18 s (16 atoms, 144 k-points, light settings) to 3.0 min (32 atoms, 75 k-points, light settings) on 16 vCPUs, summing to 24 min.", "r²SCAN relaxation, 3 runs (16 atoms, spin-polarised): from 52 s (120 k-points, 6 steps) to 87 s (120 k-points, 7 steps) on 16 vCPUs (Intel Xeon), summing to 3.6 min.", "r²SCAN single point with band energies (16 atoms, 280 k-points, bands at 145 k-points, spin-polarised): 2.5 min on 16 vCPUs (Intel Xeon).", "r²SCAN single point with density of states (16 atoms, 64 k-points, 512-point k-mesh for the density of states, spin-polarised): 86 s on 16 vCPUs (Intel Xeon).", "r²SCAN+SOC single point with density of states (16 atoms, 64 k-points, 512-point k-mesh for the density of states): 5.3 min on 16 vCPUs (Intel Xeon).", "Together these used 10 vCPU-hours."]}}